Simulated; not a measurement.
{"formula": "Co3FeS4", "space_group": "P-43m", "property": "piezoelectric response", "method": {"name": "r²SCAN+U (U = 2.3 eV on Co and 2.5 eV on Fe), from the Berry phases and stresses of strained cells, the Born charges and the vibrations at Γ, at 0 K", "program": "dft", "known_error": "In our tests of r²SCAN on three crystals like wurtzite, d₃₃ was 2 to 20% from the measured one, and a soft crystal's coefficients, or those whose electrons' and atoms' parts largely cancel, can be much further off; none of those tests was on a magnet or was in r²SCAN+U."}, "notes": ["The coefficients are the independent ones of one domain, in Voigt's notation, with x along a and y in the plane of a and b. e is for a held strain, and d for a free crystal. Both change sign in the inverted crystal.", "HSE06, or a U, can also open a gap in a crystal that is really a metal, and an insulator's response then doesn't apply to it.", "The remaining notes are on the crystal's structure and ground state.", "Without a U, r²SCAN can turn an insulating sulfide or selenide with moments into a metal, as r²SCAN did GaV₄S₈ in our tests, though most such metals had no gap in HSE06 either.", "r²SCAN can give a metal moments that are too large, or that the real one lacks, and can choose the wrong order."], "caution": "Some of these results are doubtful; see the notes after them.", "structure": {"cell": {"a": 5.256}, "sites": [["Co", "3c", 0, 0.5, 0.5], ["Fe", "1b", 0.5, 0.5, 0.5], ["S", "4e", 0.2546, 0.2546, 0.2546]], "relaxed_in": "r²SCAN", "starting_structure": "a calculated one from the Alexandria database"}, "values": {"largest_longitudinal_e_C_per_m2": null, "largest_longitudinal_d_pC_per_N": null, "largest_shear_d_pC_per_N": null, "size_of_hydrostatic_d_pC_per_N": null, "largest_longitudinal_g_mV_m_per_N": null, "largest_thickness_coupling_k2_percent": null, "largest_shear_thickness_coupling_k2_percent": null, "largest_clamped_film_e31f_C_per_m2": null, "largest_harvesting_figure_GPa": null, "e_C_per_m2": null, "d_pC_per_N": null}, "ground_state": {"method": "r²SCAN", "program": "dft", "energy_above_hull_meV_per_atom": 77, "magnetic_order": "ferrimagnetic"}, "notes_on_the_results": {"notes": ["Those differ slightly, which adds to the error of any difference between the runs, and can by itself fail a check.", "No reliable coefficients were found. In r²SCAN the gap is under 0.3 eV, so the crystal was relaxed again in r²SCAN+U, with a U of 2.3 eV on Co and 2.5 eV on Fe. These results are for that crystal, and the structure that is given is the one from which it began. The new cell is 13.5% larger, with the space group Cm, and its gap on the k-mesh is 0.59 eV. Any axes, sites and symmetries in these results are that group's. With the atoms free, the lowest eigenvalue of the elastic constants, which counts a shear's constant twice, is −10.8 GPa, and still −5.0 GPa with the vibrations and strains stiffened by their likely error, so in this method the structure is mechanically unstable. The lowest eigenvalue belongs to a strain in the proportions ε₄ = 1, ε₆ = −0.4, with x along a and y in the plane of a and b. What the strained cells gave in r²SCAN+U follows. Those numbers are for a cell that is held in this shape, and don't count as results. Elastic constants, with the atoms free and no field: C₁₁ = 67.3, C₁₂ = 22.8, C₁₃ = 18.2, C₂₂ = 66.8, C₂₃ = 18.6, C₃₃ = 65.9, C₄₄ = −0.5, C₅₅ = 19.6, C₆₆ = 21.5, C₁₅ = −1.7, C₂₅ = 0.2, C₃₅ = −1.9 and C₄₆ = 11.5 GPa. Piezoelectric stress coefficients, with x along a and y in the plane of a and b: e₁₁ = −0.07, e₁₂ = −0.02, e₁₃ = 0.02, e₁₅ = 0.18, e₂₄ = 0.88, e₂₆ = −0.57, e₃₁ = 0.08, e₃₂ = −0.07, e₃₃ = 0.07 and e₃₅ = −0.08 C/m².", "The crystal has no gap in r²SCAN, and a separate run found one of 0.41 eV in HSE06. That gap is from a start with the d or f orbitals filled another way, which ends 21 meV per atom below the usual start, with no atom moved. A run from such a start needn't keep the magnetic order."]}, "run_times": {"this_property": ["r²SCAN+U single point (8 atoms, 54 k-points, spin-polarised): 26 s on 4 vCPUs (Intel Xeon).", "r²SCAN+U search for the lowest filling of the orbitals, 3 runs (8 atoms, spin-polarised, light settings): from 36 s (16 k-points) to 4.2 min (3×3×3 k-mesh) on 4 vCPUs (Intel Xeon), summing to 5.9 min.", "r²SCAN+U single point, 7 runs (8 atoms, spin-polarised): from 15 s to 95 s (both of those: 54 k-points) on 4 vCPUs (Intel Xeon), summing to 5.0 min.", "r²SCAN+U single point (8 atoms, 256 k-points, spin-polarised): 24 s on 16 vCPUs (Intel Xeon).", "r²SCAN+U relaxation, 4 runs (8 atoms, spin-polarised): from 23 s (108 k-points, 4 steps) to 78 s (250 k-points, 2 steps) on 16 vCPUs (Intel Xeon), summing to 3.2 min.", "r²SCAN+U single point with band energies, 3 runs (8 atoms, 250 k-points, spin-polarised): from 12 s (bands at 35 k-points) to 37 s (bands at 217 k-points) on 16 vCPUs, summing to 76 s.", "r²SCAN+U finite-difference Γ-point phonons with their ground state (8 atoms, 128 k-points, spin-polarised): 20 min on 16 vCPUs (Intel Xeon).", "r²SCAN+U single point with Berry-phase polarisation, 38 runs (8 atoms, spin-polarised): from 25 s (7×7×7 k-mesh) to 3.1 min (576 k-points) on 16 vCPUs, summing to 41 min.", "HSE06 single point (8 atoms, 48 k-points, spin-polarised): 4.8 min on 16 vCPUs (Intel Xeon).", "HSE06 DFPT permittivity and Born charges with their ground state (8 atoms, 48 k-points, further k-points of its own for the field's response, spin-polarised): 9.8 min on 32 vCPUs (Intel Xeon).", "Together these used 25 vCPU-hours."]}}